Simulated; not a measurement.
{"formula": "Sr2AuGaP", "space_group": "P2_1/m", "property": "band gap", "method": {"name": "HSE06, without phonons or spin–orbit coupling, but for the values that name the coupling", "program": "dft", "known_error": "In our tests HSE06 closed several narrow gaps, of up to 0.3 eV, and an optical one of 0.75 eV. A zero can also be false where the real crystal has a lower symmetry."}, "values": {"band_gap_eV": 0.0, "band_gap_with_spin_orbit_eV": 0.0}, "structure": {"cell": {"a": 6.375, "b": 4.7, "c": 8.999, "beta": 97.86}, "sites": [["Sr", "2e", 0.1533, 0.25, 0.3497], ["Sr", "2e", 0.2482, 0.25, 0.9209], ["Au", "2e", 0.6762, 0.25, 0.379], ["Ga", "2e", 0.4781, 0.25, 0.6343], ["P", "2e", 0.7452, 0.25, 0.8551]], "relaxed_in": "r²SCAN+rVV10", "starting_structure": "a calculated one from the Alexandria database"}, "ground_state": {"method": "r²SCAN+rVV10", "program": "dft", "energy_above_hull_meV_per_atom": 87, "band_gap_eV": 0.0, "band_gap_with_spin_orbit_eV": 0.0, "magnetic_order": "none"}, "notes_on_the_results": {"notes": ["When HSE06 is made self-consistent with spin–orbit coupling, there is still no gap."]}, "run_times": {"this_property": ["HSE06 single point with band energies (10 atoms, 64 k-points, bands at 8 k-points): 22 s on 16 vCPUs (AMD EPYC).", "r²SCAN+SOC single point with band energies (10 atoms, 120 k-points, with a search for the band edges over many further k-points): 15 s on 16 vCPUs (AMD EPYC).", "HSE06+SOC single point with band energies (10 atoms, 64 k-points, bands at 2 k-points): 4.5 min on 32 vCPUs (Intel Xeon).", "r²SCAN single point (10 atoms, 36 k-points): 10 s on 4 vCPUs (Intel Xeon).", "r²SCAN single point (10 atoms, 336 k-points): 9 s on 16 vCPUs (AMD EPYC).", "r²SCAN single point with band energies (10 atoms, 168 k-points, bands at 260 k-points): 12 s on 16 vCPUs (AMD EPYC).", "Together these used 2.6 vCPU-hours."]}}